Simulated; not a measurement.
{"formula": "Bi2Se3", "space_group": "R-3m", "property": "relaxed structure and ground state", "method": {"name": "vdW-DF-cx", "program": "VASP 6.6.1", "in_general": "The crystal is relaxed with density functional theory in VASP, a plane-wave PAW code, using vdW-DF-cx, a nonlocal van der Waals functional, with spin. DFT starts from a learned potential's guess (PET-MAD or PET-OMat) where that lies near the starting structure, and from the starting structure too where the guess goes far. A few collinear magnetic orders are tried wherever a moment survives, and the relaxation keeps the starting symmetry unless such an order lowers it. All this is at 0 K, for perfectly ordered crystals, without zero-point energy, spin–orbit coupling or a Hubbard U. VASP gives the energies, forces and stresses, and our own optimiser moves the atoms and the cell, with the stress corrected for the finite cutoff.", "caveats": ["Spin–orbit coupling, which is left out, may narrow or close this gap. In our tests on 266 insulators with bismuth, pooled over methods from PBE and r²SCAN to hybrids and G₀W₀, it took 0.45 eV off the gap in the median, and up to 1.7."]}, "structure": {"cell": {"a": 4.14, "c": 28.578}, "sites": [["Bi", "6c", 0, 0, 0.4006], ["Se", "3a", 0, 0, 0], ["Se", "6c", 0, 0, 0.2107]], "relaxed_in": "vdW-DF-cx", "starting_structure": "a measured one from the Crystallography Open Database", "before_relaxation": {"space_group": "R-3m", "cell": {"a": 4.143, "c": 28.636}, "sites": [["Bi", "6c", 0, 0, 0.4008], ["Se", "3a", 0, 0, 0], ["Se", "6c", 0, 0, 0.2117]]}}, "values": {"volume_Å3_per_atom": 28.28, "density_g_per_cm3": 7.69, "formation_energy_eV_per_atom": -0.383, "band_gap_eV": 0.13, "least_direct_gap_eV": 0.13, "magnetic_order": "none"}, "measured": ["Measured at an unlisted temperature: a = 4.143 Å and c = 28.636 Å (Nakajima, Journal of Physics and Chemistry of Solids, 1963; COD 9011965). The relaxed volume is 0.3% smaller. In the measured cell, the relaxed fractional coordinates put every atom within 0.03 Å of its measured place."], "notes_on_the_results": {"notes": ["Relaxed Bi₂Se₃: space group R-3m, 5 atoms in the primitive cell, 28.28 Å³ per atom, 7.69 g/cm³", "Neighbours: Bi has 6 Se (3 at 2.87 and 3 at 3.07 Å) [BiSe₆ octahedron, angles 85 to 92°]. Se1 has 6 Bi at 3.07 Å. Se2 has 3 Bi at 2.87 Å.", "The strongest bonds, judged by their lengths, form layers, and the shortest contact between those is Se–Se at 3.47 Å.", "Formation energy: −0.383 eV per atom, from rhombohedral Bi (space group R-3m) and trigonal Se (space group P3_121).", "Magnetism: no moments survive from a start with parallel spins.", "Band gap (vdW-DF-cx): 0.13 eV, direct, at Γ. Spin–orbit coupling, which is left out, may narrow or close this gap. In our tests on 266 insulators with bismuth, pooled over methods from PBE and r²SCAN to hybrids and G₀W₀, it took 0.45 eV off the gap in the median, and up to 1.7."]}, "run_times": {"this_calculation": ["VASP, vdW-DF-cx single point (5 atoms, 49 k-points, spin-polarised, light settings): 22 s on 16 vCPUs (Intel Xeon).", "The learned potential PET-OMat, finite-difference Hessian to precondition DFT's relaxation, 2 runs (5 atoms): 8 to 13 s each on 4 vCPUs (Intel Xeon).", "VASP, vdW-DF-cx relaxation, 2 runs (5 atoms): 66 s (196 k-points, 3 steps) and 2.3 min (100 k-points, 6 steps) on 16 vCPUs.", "VASP, vdW-DF-cx single point with band energies (5 atoms, 196 k-points, bands at 121 k-points): 97 s on 16 vCPUs (AMD EPYC).", "Together these used 88 vCPU-minutes."]}}